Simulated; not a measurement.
{"material": "Ag(001) on MgAl₂O₄(001) (spinel structure)", "family": "metal films on oxides and halides", "design": {"metal": "Ag(001)", "substrate": "MgAl2O4(001)"}, "interface": "Ag(001) on MgAl₂O₄(001) (spinel structure)", "metal_structure": "fcc", "model": "A clean film on a clean face, at 0 K. It is strained to a common cell with at least six of its atoms to a layer, and never to a smaller one or a multiple of that, even where the two lattices match, so it usually meets the face at many different sites. The work of adhesion is the work to part them, or twice the metal's surface energy if that is less. The contact angle follows from it by the Young–Dupré equation.", "method": "r²SCAN+rVV10 with PAW at 450 eV, in the DFT code. The learned potential PET-MAD searched for the face's reconstruction and the film's placing, and DFT relaxed the lowest that it found, with the ceramic's lower half held and the film's outer layers rigid. There is no dipole correction. Each material's crystal and surface energy, and an insulator's band edges, were calculated once beforehand, and aren't among this design's timed runs.", "check_against_measurements": {"summary": "The work of adhesion was compared with published wetting, mostly read at second hand (Harding 1970, Ogino 1973, Li 1992, Gladkikh 2015, and others). Nearly all is of liquid drops, whose works were divided by 0.78, the median ratio of the liquids' measured tensions to the calculated surface energies. On 46 pairs, changes were 0.73 J/m² off, against 0.84 for predicting none, but changes of substrate alone were no better than predicting none, and Fe, Co and Ni on silica came out about 1 J/m² too low. So the least change is supported only for a change of metal. A single contact angle, fitted to all pairs, does better, at 0.60. Pairs that reacted in the laboratory were left out, though some are allowed here, such as Ti on MgO. The angle was not scored, and the height and the barrier are unchecked. Three pairs that were found later, on Y₂O₃ and BaTiO₃, were missed by 0.4 to 0.6 J/m², and leave those figures nearly as they are. Only 16 of the listed crystals were compared, so the rest are unchecked, as are films of Sb, Bi and compounds.", "properties": {"work of adhesion": {"bar": "missed, with an error in a change of 0.73 J/m² where at most 0.45 was allowed, and 73% of signs right where 80% were needed", "least_change_taken_as_resolved": "0.8 J/m²"}}, "failed": {"a work of adhesion's change between two substrates": "an error in a change of 0.68 J/m², against a bar of 0.45 and 0.60 for predicting no change"}}, "warnings": ["This face is polar, so half of its outermost plane was moved to the slab's other side. A real one may be compensated otherwise."], "work_of_adhesion_J_per_m2": 0.81, "work_to_part_J_per_m2": 0.81, "work_to_part_before_sides_relax_J_per_m2": 0.85, "work_to_part_by_PET_MAD_J_per_m2": 0.41, "given_back_as_sides_relax_J_per_m2": {"film": 0.0, "ceramic": 0.04}, "contact_angle_degrees": 112, "metal_surface_energy_J_per_m2": 1.29, "ceramic_surface_energy_mean_of_both_faces_J_per_m2": 1.57, "first_layer_above_highest_ceramic_atom_angstrom": 2.54, "first_layer_to_nearest_ceramic_atom": {"Ag–Mg": {"least_angstrom": 3.35, "mean_angstrom": 3.46, "film_atoms": 8, "film_atoms_near_the_least": 6, "near_means_within_angstrom": 0.35}, "Ag–O": {"least_angstrom": 2.53, "mean_angstrom": 2.67, "film_atoms": 8, "film_atoms_near_the_least": 8, "near_means_within_angstrom": 0.35}, "Ag–Al": {"least_angstrom": 3.38, "mean_angstrom": 3.42, "film_atoms": 8, "film_atoms_near_the_least": 8, "near_means_within_angstrom": 0.35}}, "in_the_top_angstrom_of_a_cell_of_the_bare_face": "8 O, 3 Mg and 4 Al", "area_angstrom2": 65.1, "film_principal_strains": [-0.01, -0.01], "angle_as_laid_between_film_shortest_in_plane_bond_and_face_shortest_repeat_degrees": 45.0, "k_mesh": [3, 3, 1], "electron_barrier_with_HSE06_edges_eV": 2.73, "ceramic_HSE06_gap_on_its_mesh_eV": 7.25, "barrier_range_over_the_middle_atoms_eV": 0.48, "barrier_definition": "The bulk's HSE06 conduction edge, lined up on the electrostatic potential at the slab's middle atoms, less the slab's r²SCAN+rVV10 Fermi level. The range is the span of those atoms' line-ups. That span is between single sites of a thin, relaxed slab, and isn't the mean's error. In 173 test designs the innermost atoms alone moved the mean by at most about 0.25 eV.", "bulk_HSE06_and_r2SCAN_edges_seconds_on_16_CPUs": 7, "registry": "Every atom of the first layer ends atop one O of the ceramic, within 0.26 Å sideways.", "structure_relaxed_by_PET_MAD": {"cell_angstrom": [[5.706, 5.706, 0.0], [-5.706, 5.706, 0.0], [0.0, 0.0, 26.142]], "elements": ["Mg", "O", "O", "O", "O", "Al", "Al", "Al", "Al", "O", "O", "O", "O", "Mg", "Mg", "O", "O", "O", "O", "Al", "Al", "Al", "Al", "O", "O", "O", "O", "Mg", "Mg", "O", "O", "O", "O", "Al", "Al", "Al", "Al", "O", "O", "O", "O", "Mg", "Mg", "O", "O", "O", "O", "Al", "Al", "Al", "Al", "O", "O", "O", "O", "Mg", "Ag", "Ag", "Ag", "Ag", "Ag", "Ag", "Ag", "Ag", "Ag", "Ag", "Ag", "Ag", "Ag", "Ag", "Ag", "Ag", "Ag", "Ag", "Ag", "Ag", "Ag", "Ag", "Ag", "Ag", "Ag", "Ag", "Ag", "Ag", "Ag", "Ag", "Ag", "Ag"], "positions_angstrom": [[-1.418, 1.421, 5.718], [-0.004, 11.315, 5.502], [0.004, 5.427, 5.536], [-0.007, 8.838, 5.535], [0.0, 2.95, 5.5], [-1.391, 9.968, 5.802], [-1.378, 4.291, 5.783], [1.39, 4.299, 5.802], [1.378, 9.973, 5.784], [2.936, 5.534, 5.738], [-2.94, 5.535, 5.719], [2.767, 3.025, 5.738], [-2.769, 3.024, 5.719], [-0.001, 7.133, 6.464], [1.419, 1.432, 5.716], [1.6, 4.295, 7.634], [-4.114, 4.265, 7.608], [4.105, 4.264, 7.634], [-1.593, 4.294, 7.608], [-2.83, 8.56, 7.757], [2.826, 8.565, 7.715], [-2.826, 5.7, 7.714], [2.828, 5.705, 7.757], [-1.541, 7.128, 7.762], [4.064, 7.136, 7.731], [-4.065, 7.128, 7.731], [1.539, 7.137, 7.762], [-0.0, 9.986, 8.686], [-0.0, 4.28, 8.686], [-2.849, 8.342, 9.659], [2.85, 8.443, 9.61], [-2.849, 5.822, 9.61], [2.849, 5.924, 9.659], [-4.277, 7.114, 9.603], [1.423, 7.154, 9.645], [-1.423, 7.112, 9.647], [-1.427, 1.446, 9.602], [-0.021, 2.68, 9.758], [0.022, 8.395, 9.787], [-0.02, 5.87, 9.786], [0.02, 0.173, 9.758], [2.86, 5.718, 11.717], [-2.853, 4.28, 10.856], [-1.26, 7.203, 11.655], [-1.256, 1.357, 11.643], [1.26, 1.496, 11.638], [1.26, 7.061, 11.659], [-0.026, 5.673, 11.62], [0.033, 11.39, 11.597], [0.027, 8.593, 11.62], [-0.029, 2.876, 11.596], [1.309, 4.275, 11.837], [1.179, 9.991, 11.854], [-1.306, 9.988, 11.838], [-1.177, 4.274, 11.852], [2.849, 2.838, 11.72], [1.434, 12.845, 14.426], [1.44, 9.991, 14.397], [-1.423, 15.696, 14.398], [-1.426, 12.841, 14.424], [-1.425, 9.989, 14.43], [4.282, 12.843, 14.427], [-4.272, 12.842, 14.422], [1.443, 15.697, 14.431], [2.861, 14.265, 16.491], [2.861, 11.403, 16.474], [0.002, 17.116, 16.483], [0.001, 14.27, 16.482], [0.013, 11.41, 16.482], [0.015, 8.565, 16.482], [-2.845, 14.277, 16.473], [-2.845, 11.417, 16.49], [1.436, 12.839, 18.604], [1.436, 9.986, 18.604], [-1.417, 15.692, 18.604], [-1.417, 12.839, 18.604], [-1.417, 9.986, 18.604], [4.289, 12.839, 18.604], [-4.27, 12.839, 18.604], [1.436, 15.692, 18.604], [2.863, 14.266, 20.642], [2.863, 11.413, 20.642], [0.01, 17.119, 20.642], [0.01, 14.266, 20.642], [0.01, 11.413, 20.642], [0.01, 8.56, 20.642], [-2.843, 14.266, 20.642], [-2.843, 11.413, 20.642]]}, "structure_relaxed_by_DFT": {"cell_angstrom": [[5.706, 5.706, 0.0], [-5.706, 5.706, 0.0], [0.0, 0.0, 26.142]], "elements": ["Mg", "O", "O", "O", "O", "Al", "Al", "Al", "Al", "O", "O", "O", "O", "Mg", "Mg", "O", "O", "O", "O", "Al", "Al", "Al", "Al", "O", "O", "O", "O", "Mg", "Mg", "O", "O", "O", "O", "Al", "Al", "Al", "Al", "O", "O", "O", "O", "Mg", "Mg", "O", "O", "O", "O", "Al", "Al", "Al", "Al", "O", "O", "O", "O", "Mg", "Ag", "Ag", "Ag", "Ag", "Ag", "Ag", "Ag", "Ag", "Ag", "Ag", "Ag", "Ag", "Ag", "Ag", "Ag", "Ag", "Ag", "Ag", "Ag", "Ag", "Ag", "Ag", "Ag", "Ag", "Ag", "Ag", "Ag", "Ag", "Ag", "Ag", "Ag", "Ag"], "positions_angstrom": [[-1.418, 1.421, 5.718], [-0.004, 11.315, 5.502], [0.004, 5.427, 5.536], [-0.007, 8.838, 5.535], [0.0, 2.95, 5.5], [-1.391, 9.968, 5.802], [-1.378, 4.291, 5.783], [1.39, 4.299, 5.802], [1.378, 9.973, 5.784], [2.936, 5.534, 5.738], [-2.94, 5.535, 5.719], [2.767, 3.025, 5.738], [-2.769, 3.024, 5.719], [-0.001, 7.133, 6.464], [1.419, 1.432, 5.716], [1.6, 4.295, 7.634], [-4.114, 4.265, 7.608], [4.105, 4.264, 7.634], [-1.593, 4.294, 7.608], [-2.83, 8.56, 7.757], [2.826, 8.565, 7.715], [-2.826, 5.7, 7.714], [2.828, 5.705, 7.757], [-1.541, 7.128, 7.762], [4.064, 7.136, 7.731], [-4.065, 7.128, 7.731], [1.539, 7.137, 7.762], [0.0, 9.986, 8.686], [0.0, 4.28, 8.686], [-2.85, 8.343, 9.646], [2.848, 8.445, 9.603], [-2.849, 5.82, 9.603], [2.848, 5.922, 9.646], [-4.282, 7.113, 9.614], [1.42, 7.154, 9.656], [-1.421, 7.111, 9.655], [-1.426, 1.446, 9.614], [-0.02, 2.681, 9.747], [0.018, 8.396, 9.775], [-0.02, 5.869, 9.776], [0.019, 0.171, 9.747], [2.857, 5.714, 11.698], [-2.854, 4.28, 10.862], [-1.264, 7.204, 11.625], [-1.263, 1.356, 11.605], [1.261, 1.497, 11.606], [1.264, 7.061, 11.624], [-0.022, 5.672, 11.613], [0.025, 11.389, 11.59], [0.02, 8.592, 11.613], [-0.026, 2.876, 11.59], [1.313, 4.276, 11.816], [1.168, 9.991, 11.833], [-1.314, 9.989, 11.815], [-1.17, 4.273, 11.833], [2.848, 2.844, 11.698], [1.433, 12.844, 14.385], [1.427, 9.985, 14.354], [-1.424, 15.692, 14.354], [-1.417, 12.832, 14.385], [-1.432, 9.986, 14.389], [4.29, 12.845, 14.385], [-4.274, 12.832, 14.386], [1.436, 15.691, 14.389], [2.858, 14.261, 16.418], [2.859, 11.402, 16.405], [-0.002, 17.115, 16.415], [-0.002, 14.268, 16.415], [0.013, 11.409, 16.416], [0.013, 8.563, 16.415], [-2.847, 14.276, 16.405], [-2.848, 11.416, 16.418], [1.433, 12.84, 18.484], [1.433, 9.987, 18.484], [-1.42, 15.693, 18.484], [-1.42, 12.84, 18.484], [-1.42, 9.987, 18.484], [4.286, 12.84, 18.484], [-4.273, 12.84, 18.484], [1.433, 15.693, 18.484], [2.86, 14.266, 20.521], [2.86, 11.413, 20.521], [0.007, 17.119, 20.521], [0.007, 14.266, 20.521], [0.007, 11.413, 20.521], [0.007, 8.56, 20.521], [-2.846, 14.266, 20.521], [-2.846, 11.413, 20.521]]}, "run_times": ["search of a film's placings with PET-MAD (88 atoms): 49 s on 16 vCPUs (AMD EPYC).", "r²SCAN+rVV10 relaxation of a slab, 5 runs (32 to 88 atoms): 26 to 103 s each on 16 vCPUs (AMD EPYC).", "r²SCAN+rVV10 levels of a slab (88 atoms): 58 s on 16 vCPUs (Intel Xeon)."]}